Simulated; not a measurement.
{"formula": "ScAlCl6", "space_group": "C2", "property": "electric field gradients and quadrupole couplings", "method": {"name": "r²SCAN+rVV10", "program": "dft", "known_error": "In our tests on 74 crystals, 83 quadrupole couplings of various elements lay typically 10% from the measured ones, and within 25% four times in five, though small ones can be far off."}, "notes": ["The gradients are for atoms at rest. Vzz is the tensor's principal value of largest size. A coupling is the size of eQVzz/h, for the isotope's tabulated quadrupole moment Q (Stone, IAEA, INDC(NDS)-0833, 2021). A site's number counts its element's sites in the structure's order.", "The remaining notes are on the crystal's structure and ground state.", "The gap of a halide in r²SCAN+rVV10 is typically 25 to 35% too narrow, by our tests."], "caution": "Some of these results are doubtful; see the notes after them.", "values": {"sites": {"Sc": {"Vzz_1e21_V_per_m2": 0.87, "asymmetry": 0.24, "isotope": "45Sc", "quadrupole_coupling_size_MHz": 4.62, "highest_NQR_line_MHz": 0.983}, "Al": {"Vzz_1e21_V_per_m2": -0.164, "asymmetry": 0.49, "isotope": "27Al", "quadrupole_coupling_size_MHz": 0.58, "highest_NQR_line_MHz": 0.167}, "Cl1": {"Vzz_1e21_V_per_m2": -8.35, "asymmetry": 0.94, "Vzz_axis": "at 89° to its shortest bond (to Al)", "isotope": "35Cl", "quadrupole_coupling_size_MHz": 16.5, "highest_NQR_line_MHz": 9.39}, "Cl2": {"Vzz_1e21_V_per_m2": -8.35, "asymmetry": 0.98, "isotope": "35Cl", "quadrupole_coupling_size_MHz": 16.5, "highest_NQR_line_MHz": 9.47}, "Cl3": {"Vzz_1e21_V_per_m2": -8.28, "asymmetry": 0.95, "Vzz_axis": "at 89° to its shortest bond (to Al)", "isotope": "35Cl", "quadrupole_coupling_size_MHz": 16.4, "highest_NQR_line_MHz": 9.32}}}, "structure": {"cell": {"a": 6.158, "b": 10.659, "c": 6.173, "beta": 109.11}, "sites": [["Sc", "2a", 0, 0, 0], ["Al", "2a", 0, 0.3327, 0], ["Cl", "4c", 0.2193, 0.1758, 0.2354], ["Cl", "4c", 0.2323, 0.3389, 0.7695], ["Cl", "4c", 0.2396, 0.4837, 0.2331]], "relaxed_in": "r²SCAN+rVV10", "starting_structure": "a calculated one from the Open Quantum Materials Database"}, "ground_state": {"method": "r²SCAN+rVV10", "program": "dft", "energy_above_hull_meV_per_atom": 12, "magnetic_order": "none"}, "notes_on_the_results": {"notes": ["By Löwdin's projections, Cl1's p orbital along the axis of Vzz holds 1.90 electrons, and the two across it 1.76 each on average; Cl2's p orbital along the axis of Vzz holds 1.90 electrons, and the two across it 1.76 each on average; Cl3's p orbital along the axis of Vzz holds 1.90 electrons, and the two across it 1.76 each on average. These counts move charge from anions to cations, so they compare only between sites with like neighbours, and to about 0.03 electron. In our tests an imbalance of under 0.2 electron followed the gradient poorly.", "Where the asymmetry is near 1, Vzz's sign and axis say little."]}, "run_times": {"this_property": ["r²SCAN+rVV10 single point with electric field gradients (8 atoms, 6×6×6 k-mesh): 29 s on 4 vCPUs (Intel Xeon).", "r²SCAN+rVV10 single point (8 atoms, 6×6×6 k-mesh): 46 s on 4 vCPUs (Intel Xeon).", "Together these used 5.0 vCPU-minutes."]}}